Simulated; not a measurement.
{"compound": "Mn(CO)5H", "formula": "C5HMnO5", "g_per_mol": 196.0, "ligands_with_charges_guessed_from_their_bond_lengths": {"CO": "[C-]#[O+], bound by 1 C", "H": "[H-], bound by 1 H"}, "crystal": "The start is a measured structure (la Placa et al., 1969, Inorganic Chemistry 8 1928; COD 4343805). As it's used here, it's in C2/c and is made of molecules, with 4 C5HMnO5 in a primitive cell.", "method": "Plane-wave PAW DFT in VASP 6.6.1, at 520 eV, without spin–orbit coupling. rev-vdW-DF2 relaxed the crystal, with its cell and in its starting symmetry unless a mode at Γ proved clearly unstable, and the free molecule. r²SCAN-D4, r²SCAN+rVV10 and, in all but the dearest crystals, PBE0-D4 are single points on those structures. The compound is taken to stay this crystal and to evaporate whole: melting, other crystal forms, the loss of a ligand and decomposition weren't calculated, so a value doesn't show that it can be sublimed. Each molecule is in a cube that keeps it over 9 Å from its images, with a dipole correction. The crystal's k-mesh is 3×3×1 for its energies, in a primitive cell of 6.2×6.8×19.1 Å. PBE0's exact exchange is cut off at 7 Å in both phases. No larger or smaller molecule was tried in the vapour. Every method shares rev-vdW-DF2's harmonic vibrations. The crystal has no thermal expansion or disorder, which overstates the entropy of sublimation and the pressure. The gas is ideal, with one conformer and any mirror image. Above its melting point the real pressure is the liquid's, which is lower. The vibrations come from finite differences, of 0.015 Å in the gas and 0.015 Å in the crystal, in a cell of 144 atoms at one k-point, with Phonopy and no dipole–dipole correction. Imaginary modes count as real, and none as under 8 cm⁻¹.", "known_errors": ["In a check against measurements, rev-vdW-DF2 met our marks for enthalpies and temperatures, but missed our mark for changes between like compounds. They're mostly halides, carbonyls, cyclopentadienyls and β-diketonates, with no amide or alkoxide. Some vibrations, single points and gases' shapes were redone after its first scores.", "On 69 measured crystals the enthalpy's mean error was 13% in rev-vdW-DF2, 13% in r²SCAN-D4, 19% in r²SCAN+rVV10 and 11% in PBE0-D4, with biases of +8%, +3%, +17% and +3%. Part of that is the measurements', as two of one compound differ by 13% on average, in the 39 that have several. In rev-vdW-DF2 the change between 92 like pairs was off by 14 kJ/mol (81% of its mean size), with the right sign in 40 of the 53 changes of 10 kJ/mol or more.", "On 29, the kelvins at which a measured pressure is reached were off by 8%, 12%, 8% and 12%, in that order of methods, and the pressures by a mean 1.0, 1.6, 1.0 and 1.7 powers of ten. For the 16 metal-organics, hypothetical packings included, log10 of the calculated pressure over the measured one averaged +1.2, +1.9, +0.1 and +2.4, and 9 M(acac)3's entropies of sublimation were 12 to 20% too high, which r²SCAN+rVV10's high enthalpies offset.", "Hypothetical packings were off by 24% in 25 enthalpies and 15% in 6 temperatures, in rev-vdW-DF2. The worst temperature, ZrBr4's, was off by -44%.", "A second DFT program, our DFT code, repeated 44 early crystals' static energies on the same structures. It differed by a mean 1.5% in r²SCAN+rVV10, but was always lower in rev-vdW-DF2: by 4 to 7% for compounds with carbon, and by up to 18% for halides.", "In small crystals, 680 eV (six tested) or finer grids (five) moved the static energies by 0.6% at most. Another 3 Å on the least vacuum and the mesh's least repeat (eleven) moved them by up to 0.3%, or 2% in SbI3. A larger cell for the vibrations moved six crystals' entropies by up to 1.6%, and their lowest optical modes by up to 7%, but in 39 whose first cell had forces of over 0.04 eV/Å it moved the entropy by up to 6%, and in 17 of those a low mode by 10 to 58%. ", "For a random 30 early molecules of over 35 atoms, a longer search of the gas's shapes, from another seed, gained at most 0.6 kJ/mol (0.3% of the static energy). "], "spin": {"net_unpaired_electrons": "0", "about": "No other spin of the crystal's own molecule was calculated."}, "sublimation": [{"change": "Mn(CO)5H, crystal → Mn(CO)5H, gas", "static_energy_kJ_per_mol": {"rev-vdW-DF2": 58.5, "r²SCAN-D4": 60.7, "r²SCAN+rVV10": 66.9, "PBE0-D4": 61.6, "range": "8.4 kJ/mol, 14% of their mean size"}, "enthalpy_at_298_K_kJ_per_mol": {"rev-vdW-DF2": 53.8, "r²SCAN-D4": 56.1, "r²SCAN+rVV10": 62.3, "PBE0-D4": 56.9, "range": "8.5 kJ/mol, 15% of their mean size"}, "entropy_at_298_K_and_1_bar_J_per_mol_K": 188, "zero_point_change_kJ_per_mol": -2.5}], "vapour_pressure_over_the_crystal": {"°C": [-100, -50, 0, 25], "log10_Pa": {"r²SCAN-D4": [-2.3, 4.1, 5.0], "r²SCAN+rVV10": [-4.1, 0.2, 2.9, 3.9], "PBE0-D4": [-2.5, 1.4, 3.9, 4.8]}, "K_at_which_it_is_133_Pa_(1_Torr)": {"rev-vdW-DF2": 222, "r²SCAN-D4": 232, "r²SCAN+rVV10": 257, "PBE0-D4": 235, "range": "35 K, 15% of their mean size"}}, "parts_of_the_first_static_energy_kJ_per_mol": {"parting_the_rigid_molecules_in_rev-vdW-DF2": 59.1, "their_relaxing_in_the_gas_in_rev-vdW-DF2": -0.6, "the_D4_term_of_r²SCAN-D4": 36.3, "the_D4_term_of_PBE0-D4": 65.8}, "in_rev-vdW-DF2": {"mean_bonds_Å": {"measured": {"Mn–C": 1.847}, "relaxed_crystal": {"Mn–C": 1.831}, "gas": {"Mn–C": 1.834}}, "crystal": {"density_g_per_cm3": 1.819, "short_contacts_between_molecules_Å": {"H···H": 2.25, "O···C": 3.15, "O···O": 3.06, "Mn···O": 3.91}, "lowest_optical_modes_at_Γ_cm-1": "21 24 29 31 35 37 41 44 52 52 55 56", "space_group": "C2/c", "hall_symbol": "-C 2yc", "cell_Å_and_degrees": [12.042, 6.219, 19.119, 90.0, 91.132, 90.0], "fractional_sites": "Mn 0.5780 0.7571 0.1262; O 0.9311 0.6126 0.1739; O 0.6481 0.9597 0.9924; O 0.7574 0.9399 0.2190; O 0.6995 0.3390 0.1206; O 0.8837 0.0233 0.0632; C 0.9880 0.4770 0.1536; C 0.6228 0.8800 0.0446; C 0.6896 0.8701 0.1819; C 0.6551 0.5039 0.1211; C 0.9583 0.1177 0.0869; H 0.5372 0.6534 0.1966"}, "gas": {"Mn(CO)5H": {"search": "The learned potential OrbMol-v2 relaxed 32 shaken starts, with any groups turned, and no other isomer tried. DFT relaxed the shape that it has in the crystal's start, and the potential's lowest. They ended within 0.3 kJ/mol.", "ligand_atoms_at_bonding_distance": "Mn has 5 C and 1 H", "dipole_D": 0.15, "symmetry_within_0.3_Å": {"symmetry_number": 4}, "lowest_modes_cm-1": "28 74 74 92 95 95 101 344 344 376 436 445", "structure_Å": "Mn 0.046 0.049 -0.144; O -1.762 -1.685 -1.773; O -0.817 -0.881 2.566; O 2.243 -1.929 -0.582; O 2.093 2.042 0.734; O -1.912 2.286 -0.458; C -1.076 -1.028 -1.115; C -0.483 -0.521 1.517; C 1.387 -1.178 -0.382; C 1.295 1.264 0.427; C -1.168 1.414 -0.306; H 0.500 0.539 -1.570"}}}, "run_times": ["r²SCAN single point on a molecule, to choose its spin, in VASP (12 atoms): 151 s on 16 vCPUs (AMD EPYC).", "rev-vdW-DF2 relaxation of a crystal and its cell in VASP (48 atoms): 1,671 s on 16 vCPUs (AMD EPYC).", "rev-vdW-DF2 force constants of a crystal by finite differences in VASP, 2 runs (144 atoms): 4,695 to 5,794 s each on 16 vCPUs (AMD EPYC).", "phonons and free energies from the force constants, in Phonopy (48 atoms): 2 s on 4 vCPUs (Intel Xeon).", "single points on a crystal, up to r²SCAN+rVV10, in VASP (48 atoms): 351 s on 16 vCPUs (Intel Xeon).", "single points on a crystal, up to PBE0, in VASP (48 atoms): 3,690 s on 32 vCPUs (AMD EPYC).", "rev-vdW-DF2 single point on a molecule in its crystal's shape, in VASP (12 atoms): 90 s on 16 vCPUs (AMD EPYC).", "a search of a molecule's shapes, with the learned potential OrbMol-v2 (12 atoms): 46 s on 8 vCPUs (Intel Xeon).", "rev-vdW-DF2 relaxation of a molecule in VASP, 2 runs (12 atoms): 363 to 689 s each on 16 vCPUs (AMD EPYC, Intel Xeon).", "rev-vdW-DF2 force constants of a molecule by finite differences in VASP (12 atoms): 1,670 s on 16 vCPUs (AMD EPYC).", "single points on a molecule, up to r²SCAN+rVV10, in VASP (12 atoms): 250 s on 16 vCPUs (Intel Xeon).", "single points on a molecule, up to PBE0, in VASP (12 atoms): 199 s on 16 vCPUs (AMD EPYC)."]}